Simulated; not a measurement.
{"formula": "LaMoBO6", "space_group": "P2_1/c", "property": "band gap", "method": {"name": "HSE06, without phonons or spin–orbit coupling, but for the values that name the coupling", "program": "dft"}, "notes": ["HSE06's band edges were sought on its k-mesh, at points where the ground state's bands lie at or near their edges, and where its own levels pointed to a narrower gap. So a place that symmetry doesn't fix is usually taken from those bands, and is only rough.", "Coordinates of k are in the reciprocal axes of the conventional cell."], "structure": {"cell": {"a": 10.304, "b": 4.169, "c": 23.809, "beta": 115.16}, "sites": [["La", "4e", 0.1687, 0.2155, 0.4848], ["La", "4e", 0.3321, 0.7469, 0.7648], ["Mo", "4e", 0.0346, 0.6961, 0.8397], ["Mo", "4e", 0.4663, 0.1713, 0.9097], ["B", "4e", 0.1928, 0.6651, 0.5954], ["B", "4e", 0.3054, 0.1656, 0.6539], ["O", "4e", 0.0333, 0.2217, 0.347], ["O", "4e", 0.0889, 0.7307, 0.0428], ["O", "4e", 0.1025, 0.7165, 0.4224], ["O", "4e", 0.1492, 0.215, 0.2082], ["O", "4e", 0.1506, 0.7191, 0.305], ["O", "4e", 0.2296, 0.1591, 0.1003], ["O", "4e", 0.2683, 0.6588, 0.149], ["O", "4e", 0.3498, 0.741, 0.0418], ["O", "4e", 0.3508, 0.2457, 0.4446], ["O", "4e", 0.3989, 0.2411, 0.3272], ["O", "4e", 0.4094, 0.2344, 0.207], ["O", "4e", 0.4684, 0.747, 0.4026]], "relaxed_in": "r²SCAN", "starting_structure": "a measured one from the Crystallography Open Database"}, "values": {"band_gap_eV": 5.11, "gap_type": "indirect", "valence_top_at": "zone-boundary point k = (0, 0.5, 0)", "conduction_bottom_at": "near k = (0.33, 0, −0.5)", "least_direct_gap_eV": 5.36, "least_direct_gap_at": "Γ", "band_gap_with_spin_orbit_eV": 5.11}, "ground_state": {"method": "r²SCAN", "program": "dft", "energy_above_hull_meV_per_atom": 1, "band_gap_eV": 4.04, "magnetic_order": "none"}, "notes_on_the_results": {"notes": ["Spin–orbit coupling doesn't change the gap in r²SCAN on this structure, and so is taken not to change HSE06's."], "on_the_method": {"known_error": "In our tests on 35 oxides of early transition metals to which it gave over 4 eV, HSE06's gap was always wider than the measured one, mostly an edge of absorption, by 1.0 eV on average."}}, "run_times": {"this_property": ["HSE06 single point with band energies (72 atoms, 6 k-points, bands at 9 k-points): 1.9 min on 32 vCPUs (AMD EPYC).", "r²SCAN+SOC single point with band energies (72 atoms, 12 k-points, with a search for the band edges over many further k-points): 3.1 min on 16 vCPUs (AMD EPYC).", "Together these used 1.8 vCPU-hours.", "Of these, the runs added for a study of the band edges with spin–orbit coupling (methods run: r²SCAN+SOC) used 50 vCPU-minutes.", "A calculation may also rest on runs that weren't added for it."]}}